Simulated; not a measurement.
{"formula": "Sc3Ti3In2", "space_group": "Pm", "property": "relaxed structure and formation energy", "method": {"name": "r²SCAN", "program": "dft", "known_error": "On alloys and other crystals with few anions or none in our tests, it missed measured formation enthalpies by 0.05 eV per atom and volumes by 1.5% on average. Its competing phases and elements may have used any of our builds. Put on one zero, their energies agreed within 0.13 meV per atom in nine of ten, but about one magnetic run in fifty ended in another state."}, "notes": ["A learned potential took the relaxation's first steps, and DFT finished it. No distortion of lower symmetry was looked for, except any that an order of spins or orbitals brings, so the crystal may be unstable against one.", "The hull is built from a list of measured and predicted phases of these elements, in the same method. Most of those were relaxed by a learned potential and then loosely by DFT, which in a few left the potential's cell as it was.", "In our tests the cohesive energies of 22 transition metals missed by 0.4 eV per atom on average, and a compound carries its elements' errors in proportion.", "The states at the Fermi level are averaged over about 0.1 eV.", "A label such as Sc1 counts that element's sites, in the structure's order.", "The formation energy is relative to hcp Sc (ferromagnetic in r²SCAN, unlike the real metal; the moments lower that metal by about 40 meV per Sc atom), ω-Ti (lower in r²SCAN than its usual form) and tetragonal In.", "Our list of phases has no other structure of this formula, so none was compared.", "r²SCAN can give a metal moments that are too large, or that the real one lacks, and can choose the wrong order."], "values": {"formation_energy_eV_per_atom": -0.284, "energy_above_hull_meV_per_atom": 34, "cohesive_energy_eV_per_atom": 4.15, "band_gap_eV": 0.0, "states_at_fermi_level_per_eV_per_atom": 0.48, "unenhanced_sommerfeld_coefficient_mJ_per_K2_per_mol_of_atoms": 1.13, "density_g_per_cm3": 5.04, "volume_Å3_per_atom": 20.93, "magnetic_order": "ferromagnetic", "kind_of_order_is_decided_in_this_method": true, "net_moment_μB_per_formula_unit": 6.84, "dimensions_of_bonding": 3, "is_polar": true, "nearest_neighbours_Å": {"Ti–Ti": 2.93, "Ti–In": 2.95, "Sc–In": 2.96}, "neighbours": {"Sc1 and Sc3": "4 In at 2.98 to 3.11 Å, 6 Ti at 3.01 to 3.26 Å and 2 Sc at 3.20 to 3.28 Å [anticuboctahedron]", "Sc2": "4 In (1 at 2.96, 2 at 3.04 and 1 at 3.19 Å), 4 Ti (2 at 3.00 and 2 at 3.04 Å) and 4 Sc (1 at 3.20, 2 at 3.25 and 1 at 3.28 Å) [anticuboctahedron]", "Ti1": "2 Ti at 2.94 Å, 6 Sc at 3.01 to 3.14 Å and 4 In (1 at 3.13, 2 at 3.19 and 1 at 3.36 Å) [anticuboctahedron]", "Ti2": "4 Ti (1 at 2.93, 2 at 2.94 and 1 at 3.15 Å), 4 In (1 at 2.95, 2 at 3.05 and 1 at 3.20 Å) and 4 Sc (1 at 3.22, 2 at 3.23 and 1 at 3.26 Å) [anticuboctahedron]", "Ti3": "2 Ti at 2.93 and 3.15 Å, 6 Sc at 3.00 to 3.12 Å and 4 In (3 at 3.23 and 1 at 3.26 Å) [anticuboctahedron]", "In1 and In2": "6 Sc at 2.96 to 3.19 Å and 6 Ti at 2.95 to 3.36 Å [anticuboctahedron]"}, "lowest_mixture_of_other_formulas": [{"formula": "Sc2In", "space_group": "P6_3/mmc", "share_of_atoms": 0.375, "formation_energy_eV_per_atom": -0.477, "structure_is_from": "the Materials Project"}, {"formula": "Ti", "share_of_atoms": 0.375}, {"formula": "ScIn", "space_group": "P4/mmm", "share_of_atoms": 0.25, "formation_energy_eV_per_atom": -0.556, "structure_is_from": "the Materials Project"}], "energy_above_that_mixture_meV_per_atom": 34}, "structure": {"cell": {"a": 6.08, "b": 4.982, "c": 6.153, "beta": 116.05}, "sites": [["Sc", "1a", 0, 0, 0], ["Sc", "1a", 0.4927, 0, 0.495], ["Sc", "1b", 0.6805, 0.5, 0.2821], ["Ti", "1a", 0.0001, 0, 0.5107], ["Ti", "1b", 0.1823, 0.5, 0.7863], ["Ti", "1b", 0.6997, 0.5, 0.7835], ["In", "1a", 0.4981, 0, 0.9786], ["In", "1b", 0.1802, 0.5, 0.3061]], "relaxed_in": "r²SCAN", "before_relaxation": {"source": "a calculated one from the Open Quantum Materials Database", "space_group": "Pm", "cell": {"a": 6.088, "b": 4.957, "c": 6.18, "beta": 118.73}, "sites": [["Sc", "1a", 0, 0, 0], ["Sc", "1a", 0.4975, 0, 0.5089], ["Sc", "1b", 0.6716, 0.5, 0.3205], ["Ti", "1a", 0.0128, 0, 0.5205], ["Ti", "1b", 0.1628, 0.5, 0.8093], ["Ti", "1b", 0.6602, 0.5, 0.818], ["In", "1a", 0.4991, 0, 0.9985], ["In", "1b", 0.1653, 0.5, 0.3255]]}}, "run_times": {"relaxation_and_ground_state": ["The learned potential PET-MAD, first guess at the structure, which DFT may not use (8 atoms): 19 s on 4 vCPUs (AMD EPYC).", "r²SCAN single point, 2 runs (8 atoms): 33 s (60 k-points, spin-polarised) and 36 s (256 k-points, light settings) on 4 vCPUs (Intel Xeon).", "r²SCAN single point, 29 runs (spin-polarised): from 16 s to 3.5 min (both of those: 16 atoms, 128 k-points, light settings) on 16 vCPUs, summing to 28 min.", "r²SCAN relaxation, 2 runs (spin-polarised): 29 s (8 atoms, 240 k-points, 7 steps) and 72 s (16 atoms, 120 k-points, 5 steps) on 16 vCPUs.", "r²SCAN single point with band energies (8 atoms, 576 k-points, bands at 364 k-points, spin-polarised): 90 s on 16 vCPUs (Intel Xeon).", "Together these used 8.4 vCPU-hours."]}}